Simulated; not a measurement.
{"formula": "Na2Ba5Br12", "space_group": "C2/m", "property": "orbital make-up of the electronic states", "method": {"name": "r²SCAN+rVV10, with Löwdin's projections of the states", "program": "our DFT code", "known_error": "In our tests on 61 crystals, our DFT code and VASP agreed within 0.05 eV on a centre and 1 point on a share nine times in ten, but another choice of orbitals often changes a share by 10 to 60% of itself, and typically moves a centre by 0.1 eV, or by 0.3 for an early metal's d and 0.7 for a metal's p."}, "notes": ["Our DFT code projects the states on free atoms' orbitals, made orthogonal by Löwdin's method, and our own script averages over energy, so counts and shares are approximate.", "A shell's centre is the mean energy of the middle 80% of its filled states, over all its element's atoms, and its marks are the means around their 10% and 90% points. Its count includes its share of the bonds, so a formally empty shell has one too.", "Energies are from the valence-band top, and states are counted down to −17 eV. A shell may have gaps between its marks, so its centre is a mean and needn't be a level. Weight in a distant band can pull a mark far out, and the centre too.", "The shares of the highest filled and the lowest empty state are means over any states that are degenerate with them. Those within 0.3 eV can differ, since a flatter band nearby can outweigh that state.", "The rest of the states lies in shells that aren't named, such as most elements' outer s, or in no orbital, as between the atoms. At the lowest empty state it is so large that the named shells are a poor description. Most metals' empty p shells aren't projected on, so their neighbours' counts and shares take in part of that weight.", "The empty d shell of Ba is projected on for the shares, and not for the counts.", "The d shell of Ba is wide enough to take in part of the neighbours' states, so its weight in the filled states can be too high.", "These states are calculated without spin–orbit coupling, which would split Ba 5p and Br 4p.", "The remaining notes are on the crystal's structure and ground state.", "The gap of a halide in r²SCAN+rVV10 is typically 25 to 35% too narrow, by our tests."], "structure": {"cell": {"a": 17.752, "b": 8.082, "c": 10.293, "beta": 106.93}, "sites": [["Na", "4g", 0, 0.2392, 0], ["Ba", "2c", 0, 0, 0.5], ["Ba", "4i", 0.3091, 0, 0.655], ["Ba", "4i", 0.3175, 0, 0.1551], ["Br", "4i", 0.0143, 0, 0.8051], ["Br", "4i", 0.4966, 0, 0.7893], ["Br", "8j", 0.1538, 0.2512, 0.5716], ["Br", "8j", 0.1714, 0.2555, 0.0927]], "relaxed_in": "r²SCAN+rVV10", "starting_structure": "a calculated one from the Alexandria database"}, "values": {"filled_shells": {"Ba 5p": {"electrons_per_atom": 6.0, "centre_eV": -11.57, "lower_mark_eV": -12.1, "upper_mark_eV": -11.3}, "Br 4p": {"electrons_per_atom": 5.8, "centre_eV": -1.4, "lower_mark_eV": -2.2, "upper_mark_eV": -0.4}}, "shares_within_0.3_eV_of_the_valence_band_top_percent": {"Br 4p": 97, "Ba 5d": 2, "the rest": 1}, "shares_within_0.3_eV_of_the_conduction_band_bottom_percent": {"Ba 5d": 59, "Br 4p": 4, "the rest": 36}, "shares_of_the_highest_filled_state_percent": {"Br 4p": 99, "the rest": 1}, "shares_of_the_lowest_empty_state_percent": {"Ba 5d": 9, "the rest": 91}}, "ground_state": {"method": "r²SCAN+rVV10", "program": "our DFT code", "energy_above_hull_meV_per_atom": 80, "magnetic_order": "none"}, "notes_on_the_results": {"notes": ["The highest energy at which Ba 5p holds most of the states is −11.11 eV, and the next band begins 8.50 eV above that."]}, "run_times": {"this_property": ["Our DFT code, r²SCAN+rVV10 single point with density of states, 2 runs (19 atoms, 48 k-points, 384-point k-mesh for the density of states): 1.9 min each on 16 vCPUs (Intel Xeon).", "Of these, the runs added for the analysis of the shells (methods run: r²SCAN+rVV10) used 30 vCPU-minutes.", "Of these, the runs added for the analysis of the band edges (methods run: r²SCAN+rVV10) used 31 vCPU-minutes.", "A calculation may also rest on runs that weren't added for it."]}}